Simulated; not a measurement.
{"material": "LuB₂ on AlSb(001)", "family": "metallic compounds on III–V and II–VI semiconductors", "design": {"semiconductor": "AlSb", "face": "(001)", "contact": "LuB2"}, "name": "LuB₂ on AlSb(001)", "semiconductor": "AlSb", "semiconductor_face": "(001)", "contact": "LuB2", "contact_structure": "relaxed from COD 1510749", "contact_space_group": "P6/mmm", "spin": "none, so any magnetic order is left out", "terminating_element": null, "segregated_element": null, "method": "Periodic cells of alternating semiconductor and contact, each with two interfaces and its own orientation of the contact, which takes the strain. The learned potential PET-MAD chose each cell's endings and arrangement. Our DFT code then relaxed all but the semiconductor's middle in r²SCAN (PAW, 480 eV). A barrier joins r²SCAN's Fermi level to the bulk's HSE06 band edges through the electrostatic potential in that middle, with spin–orbit coupling in the valence edge. It and the interface energy are means of the cell's two interfaces. The interface energy is against the bulk semiconductor and the strained contact, whose strain energy is the learned potential's, at the chemical potentials given, which are in the middle of any range that is left free, and against the pure element for any added atoms. That with no reservoir has each cell at the potentials that favour it least, of those that the two crystals allow. A relaxation has settled once its forces are under 0.12 eV/Å and the next step promises under 0.03 eV, or once they are under 0.35 eV/Å and two steps have gained under 0.03 eV.", "check_against_measurements": {"summary": "This method failed its comparison with measurements on such contacts. Against 47 published barriers of cleanly laid contacts on III–V crystals, nearly all pure metals and two on an antimony-covered face, it was 0.30 eV off (root mean square), and 0.19 eV too low on average. The difference between two contacts on one crystal was 0.22 eV off, which is worse than the 0.17 eV of predicting none, though the difference between two semiconductors under one metal did beat that. These compounds, the ordered alloys and interface energies are unchecked. So these values are this method's, and aren't known to be a real contact's.", "properties": {}}, "known_limit": "Where our DFT code holds a lanthanide's 4f shell in the core, it uses pslibrary's PAW files with an added f projector. That projector was set by agreement with VASP, so a repeat in VASP isn't wholly independent.", "notes": ["the 4f electrons of Lu are held in the core, as for a trivalent atom", "every interface is clean and at 0 K; the search lets the outer 3 to 4 Å of each crystal mix, which for a reactive metal can take up most or all of the contact, as that may be only 11 Å thick", "the search is short and can miss the lowest arrangement, and the barriers have no image lowering or band bending", "the k-mesh is shifted to leave out the zone's centre, so states at a band's very edge aren't sampled; a negative barrier means that the Fermi level lies in the band, and its size is rough", "VASP supplied the band edges' small steps from the k-mesh to the true extrema, and the spin–orbit shift"], "caution": "Some of these results are doubtful; see the notes after them.", "electron_barrier_eV": 0.91, "hole_barrier_eV": 0.66, "hse06_band_gap_eV": 1.57, "interface_energy_J_per_m2": 1.24, "interface_energy_with_no_reservoir_J_per_m2": 2.03, "values_are": "means over the cells", "cells_without_a_result": 0, "barrier_standard_error_eV": 0.14, "barrier_standard_error_is": "from these cells' scatter", "chemical_potentials_against_the_elements_eV": {"Al": -0.27, "Sb": -0.27, "Lu": -1.19, "B": -0.59}, "cells": [{"contact_face": "(10-10)", "contact_strains_percent": [-0.4, -3.9], "area_angstrom2": 114.6, "formula": "Al48B80Lu50Sb56", "electron_barrier_eV": 1.17, "hole_barrier_eV": 0.4, "interface_energy_J_per_m2": 1.2, "rough_electron_barriers_at_the_semiconductors_upper_and_lower_faces_from_the_field_in_its_middle_eV": [1.1, 1.25], "k_mesh": [4, 2, 1], "largest_force_eV_per_angstrom": 0.03, "relaxation_settled": true, "thickest_mixed_layer_angstrom": 0.0, "contact_atoms": 130, "contact_atoms_over_3.6_angstrom_from_the_semiconductors": 106, "structure_from_the_learned_potential": {"lattice_angstrom": [[4.37, 8.74, 0.0], [-8.74, 8.74, 0.0], [1.057, -2.818, 41.195]], "species": ["Lu", "Lu", "Lu", "Lu", "Lu", "Lu", "Lu", "Lu", "Lu", "Lu", "B", "B", "B", "B", "B", "B", "B", "B", "B", "B", "B", "B", "B", "B", "B", "B", "B", "B", "B", "B", "Lu", "Lu", "Lu", "Lu", "Lu", "Lu", "Lu", "Lu", "Lu", "Lu", "Sb", "Sb", "Sb", "Sb", "Sb", "Sb", "Sb", "Al", "Al", "Al", "Al", "Al", "Al", "Sb", "Sb", "Sb", "Sb", "Sb", "Sb", "Al", "Al", "Al", "Al", "Al", "Al", "Sb", "Sb", "Sb", "Sb", "Sb", "Sb", "Al", "Al", "Al", "Al", "Al", "Al", "Sb", "Sb", "Sb", "Sb", "Sb", "Sb", "Al", "Al", "Al", "Al", "Al", "Al", "Sb", "Sb", "Sb", "Sb", "Sb", "Sb", "Al", "Al", "Al", "Al", "Al", "Al", "Sb", "Sb", "Sb", "Sb", "Sb", "Sb", "Al", "Al", "Al", "Al", "Al", "Al", "Sb", "Sb", "Sb", "Sb", "Sb", "Sb", "Al", "Al", "Al", "Al", "Al", "Al", "Sb", "Sb", "Sb", "Sb", "Sb", "Sb", "Al", "Al", "Al", "Al", "Al", "Al", "Sb", "Sb", "Sb", "Sb", "Sb", "Sb", "Sb", "Lu", "Lu", "Lu", "Lu", "Lu", "Lu", "Lu", "Lu", "Lu", "Lu", "B", "B", "B", "B", "B", "B", "B", "B", "B", "B", "B", "B", "B", "B", "B", "B", "B", "B", "B", "B", "Lu", "Lu", "Lu", "Lu", "Lu", "Lu", "Lu", "Lu", "Lu", "Lu", "B", "B", "B", "B", "B", "B", "B", "B", "B", "B", "B", "B", "B", "B", "B", "B", "B", "B", "B", "B", "Lu", "Lu", "Lu", "Lu", "Lu", "Lu", "Lu", "Lu", "Lu", "Lu", "B", "B", "B", "B", "B", "B", "B", "B", "B", "B", "B", "B", "B", "B", "B", "B", "B", "B", "B", "B"], "cartesian_positions_angstrom": [[-1.36, 10.671, -18.618], [-7.473, 8.935, -18.62], [-2.654, 2.804, -18.607], [-2.241, 14.162, -18.606], [0.408, 3.693, -18.604], [-5.288, 13.29, -18.602], [-0.47, 7.17, -18.6], [2.584, 8.053, -18.598], [-4.421, 9.794, -18.601], [-3.543, 6.321, -18.586], [0.618, 9.358, -17.68], [-0.675, 1.501, -17.667], [-2.45, 8.485, -17.659], [-0.27, 12.865, -17.645], [-3.337, 11.956, -17.651], [-6.374, 11.107, -17.651], [-5.534, 7.617, -17.626], [-1.558, 5.005, -17.617], [1.505, 5.875, -17.584], [-4.206, 15.478, -17.58], [-7.071, 7.198, -16.91], [0.869, 1.93, -16.886], [3.027, 6.293, -16.882], [-4.871, 11.539, -16.872], [-0.922, 8.917, -16.839], [-3.1, 4.556, -16.805], [2.158, 9.8, -16.807], [-1.804, 12.405, -16.8], [-0.014, 5.415, -16.781], [-3.998, 8.068, -16.767], [0.17, 11.079, -15.796], [-5.148, 5.902, -15.736], [-1.074, 3.202, -15.727], [-2.858, 10.209, -15.69], [-1.958, 6.768, -15.682], [1.029, 7.689, -15.656], [4.128, 8.58, -15.657], [-3.765, 13.583, -15.645], [1.924, 4.107, -15.596], [-5.946, 9.381, -15.601], [-3.146, 4.554, -14.142], [3.121, 6.468, -13.699], [-2.674, 15.727, -13.682], [0.155, 2.111, -13.289], [-4.382, 11.095, -13.302], [-0.066, 10.039, -12.986], [-0.488, 7.168, -12.892], [2.264, 10.834, -11.703], [-6.493, 10.898, -11.672], [-2.288, 10.798, -11.583], [-2.865, 6.646, -11.448], [-5.591, 6.621, -11.418], [1.777, 6.598, -11.411], [-2.118, 13.104, -10.181], [-2.219, 4.334, -10.169], [-6.47, 8.77, -10.027], [2.134, 4.328, -10.075], [2.242, 8.774, -9.976], [-2.288, 8.759, -9.87], [-4.337, 13.163, -8.608], [0.004, 13.054, -8.543], [-0.058, 4.344, -8.54], [0.002, 8.753, -8.487], [-8.667, 8.714, -8.492], [-4.421, 8.802, -8.34], [-0.004, 2.174, -6.965], [-0.003, 6.534, -6.978], [0.001, 10.923, -6.935], [-4.376, 6.514, -6.96], [-4.37, 11.035, -6.934], [-4.357, 15.278, -6.965], [-6.555, 6.555, -5.408], [-6.555, 10.925, -5.408], [2.185, 6.555, -5.408], [-2.185, 2.185, -5.408], [-2.185, 6.555, -5.408], [-2.185, 10.925, -5.408], [-6.555, 8.74, -3.863], [2.185, 4.37, -3.863], [2.185, 8.74, -3.863], [-2.185, 4.37, -3.863], [-2.185, 8.74, -3.863], [-2.185, 13.11, -3.863], [-4.37, 4.37, -2.318], [-4.37, 8.74, -2.318], [-4.37, 13.11, -2.318], [0.0, 0.0, -2.318], [0.0, 4.37, -2.318], [0.0, 8.74, -2.318], [-4.37, 6.555, -0.772], [-4.37, 10.925, -0.772], [-4.37, 15.295, -0.772], [0.0, 2.185, -0.772], [0.0, 6.555, -0.772], [0.0, 10.925, -0.772], [-2.185, 2.185, 0.772], [-2.185, 6.555, 0.772], [-2.185, 10.925, 0.772], [-6.555, 6.555, 0.772], [-6.555, 10.925, 0.772], [2.185, 6.555, 0.772], [-2.185, 4.37, 2.318], [-2.185, 8.74, 2.318], [-2.185, 13.11, 2.318], [-6.555, 8.74, 2.318], [2.185, 4.37, 2.318], [2.185, 8.74, 2.318], [0.0, 0.0, 3.863], [0.0, 4.37, 3.863], [0.0, 8.74, 3.863], [-4.37, 4.37, 3.863], [-4.37, 8.74, 3.863], [-4.37, 13.11, 3.863], [0.0, 2.185, 5.408], [0.0, 6.555, 5.408], [0.0, 10.925, 5.408], [-4.37, 6.555, 5.408], [-4.37, 10.925, 5.408], [-4.37, 15.295, 5.408], [-6.557, 6.579, 6.9], [-6.56, 10.937, 6.948], [2.183, 6.637, 6.974], [-2.19, 2.163, 6.968], [-2.182, 6.422, 6.959], [-2.18, 10.934, 6.947], [-2.168, 8.662, 8.363], [-6.506, 13.159, 8.452], [-6.586, 8.723, 8.464], [-2.161, 13.18, 8.453], [2.144, 8.801, 8.627], [-2.154, 4.253, 8.626], [-4.336, 8.729, 9.88], [-4.331, 13.291, 10.011], [0.14, 4.323, 10.088], [-0.059, 13.116, 10.098], [0.039, 0.064, 10.112], [-0.142, 8.612, 10.097], [-4.226, 10.972, 11.383], [-0.941, 10.855, 11.454], [-4.1, 6.636, 11.471], [-4.818, 15.381, 11.634], [1.015, 2.218, 11.67], [-0.027, 6.4, 11.766], [2.25, 10.527, 12.396], [2.145, 4.86, 13.921], [-0.006, 0.242, 13.933], [-0.886, 4.016, 13.954], [1.221, 8.194, 13.969], [-1.911, 7.396, 13.976], [-5.735, 10.062, 13.997], [-2.676, 10.9, 14.059], [0.292, 11.928, 14.053], [-3.519, 14.353, 14.073], [-4.913, 6.575, 14.199], [2.342, 10.473, 15.053], [-0.718, 9.576, 15.137], [-4.676, 12.245, 15.141], [-6.856, 7.847, 15.154], [-2.892, 5.244, 15.152], [-3.791, 8.746, 15.154], [1.023, 2.631, 15.163], [-1.615, 13.106, 15.168], [3.192, 6.958, 15.186], [0.157, 6.086, 15.213], [-0.495, 2.171, 15.84], [0.802, 10.04, 15.883], [-6.205, 11.787, 15.924], [1.669, 6.534, 15.965], [-1.37, 5.68, 15.966], [-2.251, 9.17, 15.978], [-4.023, 16.136, 15.987], [-3.144, 12.65, 16.014], [-5.325, 8.311, 16.027], [-4.434, 4.799, 16.041], [2.767, 8.731, 16.9], [-2.464, 3.482, 16.906], [-7.297, 9.617, 16.915], [-0.288, 7.856, 16.923], [0.583, 4.352, 16.927], [-4.232, 10.487, 16.935], [-1.159, 11.34, 16.935], [-5.111, 13.967, 16.94], [-3.34, 6.992, 16.951], [-2.048, 14.852, 16.967], [0.814, 10.04, 17.906], [1.672, 6.543, 17.939], [-6.197, 11.786, 17.933], [-3.135, 12.655, 17.92], [-2.258, 9.166, 17.92], [-1.384, 5.665, 17.932], [-0.521, 2.167, 17.919], [-4.016, 16.161, 17.923], [-5.324, 8.304, 17.917], [-4.437, 4.79, 17.918], [-0.727, 9.602, 18.808], [0.142, 6.104, 18.818], [1.011, 2.609, 18.805], [-4.669, 12.221, 18.817], [-3.792, 8.733, 18.819], [-2.913, 5.228, 18.819], [2.329, 10.477, 18.795], [3.197, 6.983, 18.816], [-6.856, 7.862, 18.818], [-1.605, 13.092, 18.822], [-1.823, 7.418, 19.76], [-0.952, 3.921, 19.761], [-0.081, 0.431, 19.758], [-5.761, 10.044, 19.76], [-4.884, 6.546, 19.758], [0.365, 11.787, 19.76], [1.236, 8.296, 19.759], [2.108, 4.798, 19.763], [-3.574, 14.413, 19.76], [-2.697, 10.912, 19.76], [-0.73, 9.601, 20.707], [0.141, 6.103, 20.71], [1.014, 2.612, 20.717], [-4.666, 12.223, 20.71], [-3.793, 8.728, 20.701], [-2.918, 5.228, 20.709], [2.327, 10.479, 20.72], [3.2, 6.982, 20.704], [-6.852, 7.86, 20.699], [-1.608, 13.094, 20.705], [-2.267, 9.158, 21.596], [-1.392, 5.664, 21.611], [-0.52, 2.175, 21.623], [-6.192, 11.79, 21.593], [-5.32, 8.293, 21.579], [-4.452, 4.796, 21.6], [0.801, 10.045, 21.618], [1.673, 6.54, 21.606], [-4.01, 16.161, 21.596], [-3.141, 12.659, 21.575]]}, "structure_relaxed_in_r2scan": {"lattice_angstrom": [[4.37, 8.74, 0.0], [-8.74, 8.74, 0.0], [1.006, -2.78, 41.261]], "species": ["Lu", "Lu", "Lu", "Lu", "Lu", "Lu", "Lu", "Lu", "Lu", "Lu", "B", "B", "B", "B", "B", "B", "B", "B", "B", "B", "B", "B", "B", "B", "B", "B", "B", "B", "B", "B", "Lu", "Lu", "Lu", "Lu", "Lu", "Lu", "Lu", "Lu", "Lu", "Lu", "Sb", "Sb", "Sb", "Sb", "Sb", "Sb", "Sb", "Al", "Al", "Al", "Al", "Al", "Al", "Sb", "Sb", "Sb", "Sb", "Sb", "Sb", "Al", "Al", "Al", "Al", "Al", "Al", "Sb", "Sb", "Sb", "Sb", "Sb", "Sb", "Al", "Al", "Al", "Al", "Al", "Al", "Sb", "Sb", "Sb", "Sb", "Sb", "Sb", "Al", "Al", "Al", "Al", "Al", "Al", "Sb", "Sb", "Sb", "Sb", "Sb", "Sb", "Al", "Al", "Al", "Al", "Al", "Al", "Sb", "Sb", "Sb", "Sb", "Sb", "Sb", "Al", "Al", "Al", "Al", "Al", "Al", "Sb", "Sb", "Sb", "Sb", "Sb", "Sb", "Al", "Al", "Al", "Al", "Al", "Al", "Sb", "Sb", "Sb", "Sb", "Sb", "Sb", "Al", "Al", "Al", "Al", "Al", "Al", "Sb", "Sb", "Sb", "Sb", "Sb", "Sb", "Sb", "Lu", "Lu", "Lu", "Lu", "Lu", "Lu", "Lu", "Lu", "Lu", "Lu", "B", "B", "B", "B", "B", "B", "B", "B", "B", "B", "B", "B", "B", "B", "B", "B", "B", "B", "B", "B", "Lu", "Lu", "Lu", "Lu", "Lu", "Lu", "Lu", "Lu", "Lu", "Lu", "B", "B", "B", "B", "B", "B", "B", "B", "B", "B", "B", "B", "B", "B", "B", "B", "B", "B", "B", "B", "Lu", "Lu", "Lu", "Lu", "Lu", "Lu", "Lu", "Lu", "Lu", "Lu", "B", "B", "B", "B", "B", "B", "B", "B", "B", "B", "B", "B", "B", "B", "B", "B", "B", "B", "B", "B"], "cartesian_positions_angstrom": [[-1.334, 10.667, -18.6], [-7.446, 8.942, -18.593], [-2.637, 2.809, -18.583], [-2.215, 14.152, -18.585], [0.428, 3.689, -18.592], [-5.267, 13.282, -18.587], [-0.448, 7.172, -18.582], [2.606, 8.056, -18.573], [-4.398, 9.785, -18.593], [-3.523, 6.303, -18.571], [0.64, 9.362, -17.701], [-0.664, 1.5, -17.7], [-2.428, 8.486, -17.684], [-0.251, 12.855, -17.644], [-3.304, 11.962, -17.7], [-6.351, 11.106, -17.709], [-5.496, 7.619, -17.618], [-1.535, 4.996, -17.616], [1.52, 5.866, -17.589], [-4.177, 15.476, -17.543], [-7.038, 7.203, -16.886], [0.894, 1.942, -16.861], [3.049, 6.287, -16.864], [-4.847, 11.53, -16.873], [-0.907, 8.922, -16.832], [-3.074, 4.549, -16.778], [2.168, 9.804, -16.821], [-1.78, 12.409, -16.81], [-0.001, 5.422, -16.785], [-3.96, 8.056, -16.779], [0.187, 11.052, -15.745], [-5.114, 5.858, -15.733], [-1.044, 3.198, -15.705], [-2.842, 10.192, -15.706], [-1.941, 6.792, -15.668], [1.02, 7.72, -15.66], [4.127, 8.692, -15.632], [-3.731, 13.448, -15.603], [1.929, 4.047, -15.644], [-5.879, 9.438, -15.648], [-3.111, 4.568, -14.13], [3.166, 6.455, -13.755], [-2.706, 15.752, -13.755], [0.095, 2.124, -13.208], [-4.346, 11.06, -13.256], [-0.049, 10.071, -12.928], [-0.464, 7.209, -12.89], [2.256, 10.824, -11.64], [-6.503, 10.902, -11.672], [-2.267, 10.816, -11.547], [-2.828, 6.645, -11.456], [-5.555, 6.63, -11.453], [1.781, 6.595, -11.432], [-2.119, 13.138, -10.177], [-2.231, 4.342, -10.132], [-6.478, 8.754, -10.05], [2.144, 4.332, -10.079], [2.24, 8.745, -9.956], [-2.293, 8.752, -9.855], [-4.336, 13.169, -8.602], [-0.008, 13.066, -8.52], [-0.048, 4.344, -8.536], [-0.004, 8.734, -8.471], [-8.659, 8.701, -8.49], [-4.434, 8.802, -8.344], [-0.001, 2.17, -6.967], [-0.005, 6.526, -6.964], [-0.001, 10.918, -6.935], [-4.381, 6.525, -6.944], [-4.374, 11.034, -6.934], [-4.356, 15.277, -6.954], [-6.555, 6.555, -5.408], [-6.555, 10.925, -5.408], [2.185, 6.555, -5.408], [-2.185, 2.185, -5.408], [-2.185, 6.555, -5.408], [-2.185, 10.925, -5.408], [-6.555, 8.74, -3.863], [2.185, 4.37, -3.863], [2.185, 8.74, -3.863], [-2.185, 4.37, -3.863], [-2.185, 8.74, -3.863], [-2.185, 13.11, -3.863], [-4.37, 4.37, -2.318], [-4.37, 8.74, -2.318], [-4.37, 13.11, -2.318], [0.0, 0.0, -2.318], [0.0, 4.37, -2.318], [0.0, 8.74, -2.318], [-4.37, 6.555, -0.772], [-4.37, 10.925, -0.772], [-4.37, 15.295, -0.772], [0.0, 2.185, -0.772], [0.0, 6.555, -0.772], [0.0, 10.925, -0.772], [-2.185, 2.185, 0.772], [-2.185, 6.555, 0.772], [-2.185, 10.925, 0.772], [-6.555, 6.555, 0.772], [-6.555, 10.925, 0.772], [2.185, 6.555, 0.772], [-2.185, 4.37, 2.318], [-2.185, 8.74, 2.318], [-2.185, 13.11, 2.318], [-6.555, 8.74, 2.318], [2.185, 4.37, 2.318], [2.185, 8.74, 2.318], [0.0, 0.0, 3.863], [0.0, 4.37, 3.863], [0.0, 8.74, 3.863], [-4.37, 4.37, 3.863], [-4.37, 8.74, 3.863], [-4.37, 13.11, 3.863], [0.0, 2.185, 5.408], [0.0, 6.555, 5.408], [0.0, 10.925, 5.408], [-4.37, 6.555, 5.408], [-4.37, 10.925, 5.408], [-4.37, 15.295, 5.408], [-6.557, 6.561, 6.903], [-6.558, 10.916, 6.945], [2.185, 6.617, 6.98], [-2.183, 2.159, 6.961], [-2.179, 6.435, 6.963], [-2.179, 10.94, 6.932], [-2.168, 8.684, 8.352], [-6.534, 13.13, 8.452], [-6.558, 8.706, 8.464], [-2.166, 13.158, 8.449], [2.164, 8.796, 8.616], [-2.144, 4.25, 8.613], [-4.312, 8.676, 9.906], [-4.351, 13.182, 9.985], [0.128, 4.314, 10.12], [-0.05, 13.07, 10.085], [0.061, 0.034, 10.098], [-0.135, 8.684, 10.068], [-4.245, 10.902, 11.408], [-0.922, 10.877, 11.504], [-3.974, 6.568, 11.472], [-4.631, 15.314, 11.592], [0.988, 2.156, 11.672], [-0.028, 6.488, 11.698], [2.249, 10.556, 12.455], [2.122, 4.913, 14.072], [-0.045, 0.237, 14.03], [-0.937, 4.084, 14.055], [1.165, 8.199, 14.08], [-1.93, 7.409, 14.066], [-5.774, 10.144, 14.077], [-2.715, 10.928, 14.106], [0.25, 11.956, 14.135], [-3.579, 14.416, 14.189], [-4.955, 6.612, 14.207], [2.301, 10.51, 15.137], [-0.771, 9.607, 15.21], [-4.698, 12.289, 15.228], [-6.877, 7.898, 15.242], [-2.937, 5.269, 15.236], [-3.829, 8.771, 15.222], [0.992, 2.698, 15.242], [-1.653, 13.146, 15.251], [3.153, 7.012, 15.266], [0.113, 6.13, 15.295], [-0.53, 2.218, 15.96], [0.76, 10.07, 15.987], [-6.229, 11.843, 16.07], [1.635, 6.577, 16.115], [-1.413, 5.703, 16.101], [-2.294, 9.198, 16.083], [-4.048, 16.194, 16.115], [-3.169, 12.702, 16.115], [-5.358, 8.345, 16.105], [-4.474, 4.832, 16.124], [2.727, 8.776, 16.979], [-2.505, 3.508, 16.986], [-7.325, 9.656, 16.985], [-0.328, 7.894, 17.002], [0.55, 4.396, 17.015], [-4.264, 10.519, 17.002], [-1.193, 11.374, 17.003], [-5.141, 14.01, 17.016], [-3.382, 7.022, 17.004], [-2.073, 14.89, 17.03], [0.782, 10.074, 17.97], [1.641, 6.58, 17.998], [-6.225, 11.826, 17.996], [-3.166, 12.694, 17.992], [-2.294, 9.202, 17.982], [-1.423, 5.703, 17.991], [-0.555, 2.209, 17.979], [-4.044, 16.205, 17.983], [-5.354, 8.341, 17.983], [-4.473, 4.828, 17.989], [-0.756, 9.637, 18.884], [0.109, 6.143, 18.9], [0.985, 2.648, 18.892], [-4.691, 12.26, 18.906], [-3.819, 8.772, 18.895], [-2.955, 5.262, 18.898], [2.297, 10.512, 18.886], [3.17, 7.022, 18.896], [-6.885, 7.898, 18.893], [-1.639, 13.132, 18.905], [-1.854, 7.45, 19.831], [-0.985, 3.959, 19.835], [-0.11, 0.464, 19.833], [-5.788, 10.073, 19.84], [-4.915, 6.586, 19.84], [0.33, 11.817, 19.837], [1.205, 8.326, 19.836], [2.079, 4.839, 19.841], [-3.604, 14.452, 19.85], [-2.724, 10.947, 19.846], [-0.754, 9.638, 20.782], [0.108, 6.14, 20.788], [0.981, 2.651, 20.795], [-4.696, 12.263, 20.799], [-3.817, 8.761, 20.773], [-2.952, 5.262, 20.791], [2.298, 10.515, 20.792], [3.171, 7.021, 20.787], [-6.883, 7.897, 20.778], [-1.634, 13.133, 20.802], [-2.293, 9.197, 21.688], [-1.423, 5.696, 21.698], [-0.551, 2.215, 21.709], [-6.212, 11.831, 21.686], [-5.35, 8.331, 21.676], [-4.488, 4.825, 21.693], [0.776, 10.08, 21.706], [1.644, 6.579, 21.696], [-4.039, 16.2, 21.695], [-3.166, 12.696, 21.687]]}}, {"contact_face": "(0001)", "contact_strains_percent": [6.3, -0.7], "area_angstrom2": 114.6, "formula": "Al48B96Lu59Sb55", "electron_barrier_eV": 0.81, "hole_barrier_eV": 0.76, "interface_energy_J_per_m2": 1.08, "k_mesh": [4, 2, 1], "largest_force_eV_per_angstrom": 0.074, "relaxation_settled": true, "thickest_mixed_layer_angstrom": 0.0, "contact_atoms": 155, "contact_atoms_over_3.6_angstrom_from_the_semiconductors": 132, "structure_from_the_learned_potential": {"lattice_angstrom": [[4.37, 8.74, 0.0], [-8.74, 8.74, 0.0], [-0.895, 7.178, 43.781]], "species": ["B", "B", "B", "B", "B", "B", "B", "B", "B", "B", "B", "B", "B", "B", "B", "B", "B", "B", "B", "B", "B", "B", "B", "B", "Lu", "Lu", "Lu", "Lu", "Lu", "Lu", "Lu", "Lu", "Lu", "Lu", "Lu", "Sb", "Sb", "Sb", "Sb", "Sb", "Sb", "Al", "Al", "Al", "Al", "Al", "Al", "Sb", "Sb", "Sb", "Sb", "Sb", "Sb", "Al", "Al", "Al", "Al", "Al", "Al", "Sb", "Sb", "Sb", "Sb", "Sb", "Sb", "Al", "Al", "Al", "Al", "Al", "Al", "Sb", "Sb", "Sb", "Sb", "Sb", "Sb", "Al", "Al", "Al", "Al", "Al", "Al", "Sb", "Sb", "Sb", "Sb", "Sb", "Sb", "Al", "Al", "Al", "Al", "Al", "Al", "Sb", "Sb", "Sb", "Sb", "Sb", "Sb", "Al", "Al", "Al", "Al", "Al", "Al", "Sb", "Sb", "Sb", "Sb", "Sb", "Sb", "Al", "Al", "Al", "Al", "Al", "Al", "Sb", "Sb", "Sb", "Sb", "Sb", "Sb", "Al", "Al", "Al", "Al", "Al", "Al", "Sb", "Sb", "Sb", "Sb", "Sb", "Sb", "Sb", "Lu", "Lu", "Lu", "Lu", "Lu", "Lu", "Lu", "Lu", "Lu", "Lu", "Lu", "Lu", "B", "B", "B", "B", "B", "B", "B", "B", "B", "B", "B", "B", "B", "B", "B", "B", "B", "B", "B", "B", "B", "B", "B", "B", "Lu", "Lu", "Lu", "Lu", "Lu", "Lu", "Lu", "Lu", "Lu", "Lu", "Lu", "Lu", "B", "B", "B", "B", "B", "B", "B", "B", "B", "B", "B", "B", "B", "B", "B", "B", "B", "B", "B", "B", "B", "B", "B", "B", "Lu", "Lu", "Lu", "Lu", "Lu", "Lu", "Lu", "Lu", "Lu", "Lu", "Lu", "Lu", "B", "B", "B", "B", "B", "B", "B", "B", "B", "B", "B", "B", "B", "B", "B", "B", "B", "B", "B", "B", "B", "B", "B", "B", "Lu", "Lu", "Lu", "Lu", "Lu", "Lu", "Lu", "Lu", "Lu", "Lu", "Lu", "Lu"], "cartesian_positions_angstrom": [[1.457, 3.314, -17.181], [-7.183, 10.038, -17.182], [2.755, 10.053, -17.173], [-1.716, 3.349, -17.17], [0.058, 0.369, -17.148], [-0.224, 4.269, -17.137], [-3.964, 11.976, -17.104], [-3.914, 10.122, -17.096], [-0.554, 10.126, -17.092], [-0.612, 11.997, -17.089], [-5.756, 12.98, -17.074], [-2.42, 12.964, -17.064], [-3.444, 4.252, -17.06], [-4.241, 15.916, -17.059], [-5.458, 9.135, -17.063], [1.224, 9.132, -17.052], [-0.287, 6.195, -17.052], [-3.565, 6.218, -17.044], [-2.1, 9.142, -17.052], [-5.344, 7.164, -17.036], [-2.497, 14.948, -17.032], [2.946, 6.215, -17.033], [1.265, 7.156, -17.027], [-2.04, 7.174, -17.012], [-5.78, 11.056, -15.414], [1.259, 11.072, -15.414], [-4.112, 13.844, -15.385], [-5.151, 5.148, -15.34], [-0.408, 8.26, -15.354], [-3.765, 8.249, -15.345], [-2.256, 11.059, -15.333], [1.307, 5.112, -15.311], [2.916, 8.24, -15.297], [-7.081, 8.171, -15.281], [-1.852, 5.252, -15.253], [-0.025, 2.257, -13.788], [-0.244, 10.877, -13.044], [-4.232, 10.948, -13.05], [-4.389, 15.489, -13.005], [0.029, 6.562, -13.0], [-4.232, 6.566, -12.966], [-2.089, 2.192, -11.843], [-6.718, 10.924, -11.836], [-6.515, 6.539, -11.558], [2.192, 6.567, -11.456], [-2.103, 6.56, -11.413], [-2.231, 10.909, -11.333], [-6.567, 8.804, -10.138], [-6.566, 13.024, -10.11], [2.189, 8.842, -10.099], [-2.155, 4.269, -10.09], [-2.2, 13.156, -9.959], [-2.18, 8.717, -9.888], [-8.734, 8.769, -8.545], [0.013, 4.33, -8.517], [-4.33, 4.36, -8.5], [-4.424, 13.106, -8.483], [-4.441, 8.763, -8.48], [0.059, 8.77, -8.455], [0.007, 2.174, -6.952], [0.016, 6.536, -6.98], [0.006, 10.944, -6.934], [-4.373, 6.556, -6.969], [-4.375, 10.934, -6.942], [-4.384, 15.32, -6.984], [-6.555, 6.555, -5.408], [-6.555, 10.925, -5.408], [2.185, 6.555, -5.408], [-2.185, 2.185, -5.408], [-2.185, 6.555, -5.408], [-2.185, 10.925, -5.408], [-6.555, 8.74, -3.863], [2.185, 4.37, -3.863], [2.185, 8.74, -3.863], [-2.185, 4.37, -3.863], [-2.185, 8.74, -3.863], [-2.185, 13.11, -3.863], [-4.37, 4.37, -2.318], [-4.37, 8.74, -2.318], [-4.37, 13.11, -2.318], [0.0, 0.0, -2.318], [0.0, 4.37, -2.318], [0.0, 8.74, -2.318], [-4.37, 6.555, -0.772], [-4.37, 10.925, -0.772], [-4.37, 15.295, -0.772], [0.0, 2.185, -0.772], [0.0, 6.555, -0.772], [0.0, 10.925, -0.772], [-2.185, 2.185, 0.772], [-2.185, 6.555, 0.772], [-2.185, 10.925, 0.772], [-6.555, 6.555, 0.772], [-6.555, 10.925, 0.772], [2.185, 6.555, 0.772], [-2.185, 4.37, 2.318], [-2.185, 8.74, 2.318], [-2.185, 13.11, 2.318], [-6.555, 8.74, 2.318], [2.185, 4.37, 2.318], [2.185, 8.74, 2.318], [0.0, 0.0, 3.863], [0.0, 4.37, 3.863], [0.0, 8.74, 3.863], [-4.37, 4.37, 3.863], [-4.37, 8.74, 3.863], [-4.37, 13.11, 3.863], [0.0, 2.185, 5.408], [0.0, 6.555, 5.408], [0.0, 10.925, 5.408], [-4.37, 6.555, 5.408], [-4.37, 10.925, 5.408], [-4.37, 15.295, 5.408], [-6.551, 6.543, 6.964], [-6.551, 10.972, 6.912], [2.182, 6.544, 6.966], [-2.187, 2.062, 6.946], [-2.191, 6.549, 6.937], [-2.19, 11.012, 6.93], [-2.247, 4.291, 8.401], [-2.161, 8.804, 8.419], [-6.466, 8.797, 8.426], [2.138, 4.358, 8.512], [-2.278, 13.128, 8.575], [2.251, 8.667, 8.624], [-0.002, 13.087, 9.987], [-0.132, 4.307, 9.982], [-4.301, 8.845, 9.99], [-0.063, 8.711, 10.022], [-8.537, 8.725, 10.07], [-4.498, 13.288, 10.207], [-4.079, 6.595, 11.518], [-0.702, 6.5, 11.534], [0.024, 10.893, 11.586], [-3.078, 15.433, 11.601], [-0.018, 2.151, 11.617], [-4.467, 11.015, 11.626], [2.498, 6.257, 11.734], [2.306, 9.535, 13.892], [-6.097, 12.421, 13.913], [-2.787, 12.384, 13.93], [-7.496, 9.451, 13.945], [-0.969, 9.465, 14.007], [-0.613, 3.737, 14.016], [0.47, 12.465, 14.025], [-4.234, 9.427, 14.043], [-2.419, 6.582, 14.076], [-5.731, 6.579, 14.099], [0.869, 6.589, 14.159], [-4.624, 15.323, 14.195], [-2.207, 2.688, 15.702], [-0.462, 1.731, 15.712], [-5.928, 10.471, 15.712], [1.074, 2.686, 15.714], [-2.651, 10.481, 15.719], [-4.393, 11.429, 15.72], [0.633, 10.476, 15.722], [-1.119, 11.428, 15.725], [-4.472, 13.341, 15.739], [3.972, 8.568, 15.744], [0.722, 8.549, 15.754], [1.014, 4.62, 15.755], [-1.211, 13.378, 15.756], [-2.283, 4.653, 15.767], [-5.862, 8.522, 15.767], [-2.564, 8.502, 15.772], [-2.929, 14.296, 15.782], [2.443, 7.624, 15.787], [-4.036, 5.608, 15.79], [-0.831, 7.573, 15.791], [-4.097, 7.541, 15.792], [-7.374, 7.584, 15.796], [-0.763, 5.607, 15.8], [2.526, 5.556, 15.809], [-4.615, 15.323, 17.615], [-2.795, 12.398, 17.591], [-0.972, 9.506, 17.595], [0.855, 6.584, 17.616], [-6.07, 12.396, 17.593], [-4.249, 9.498, 17.596], [-2.428, 6.581, 17.619], [-0.607, 3.664, 17.593], [-7.526, 9.504, 17.591], [-5.712, 6.58, 17.615], [0.484, 12.404, 17.594], [2.308, 9.511, 17.59], [-7.385, 7.565, 19.41], [-1.194, 13.382, 19.409], [0.631, 10.473, 19.406], [2.451, 7.565, 19.41], [-4.472, 13.384, 19.41], [-2.649, 10.472, 19.406], [-0.824, 7.563, 19.409], [0.994, 4.641, 19.41], [-5.925, 10.47, 19.408], [-4.107, 7.563, 19.41], [-2.283, 4.64, 19.41], [-0.461, 1.731, 19.408], [-2.941, 14.34, 19.413], [-1.119, 11.434, 19.408], [0.706, 8.521, 19.41], [2.527, 5.597, 19.413], [-4.395, 11.43, 19.41], [-2.575, 8.521, 19.411], [-0.75, 5.598, 19.412], [1.068, 2.69, 19.411], [-5.852, 8.521, 19.412], [-4.034, 5.601, 19.412], [-2.21, 2.694, 19.408], [3.983, 8.521, 19.411], [-4.615, 15.323, 21.236], [-2.797, 12.413, 21.232], [-0.973, 9.497, 21.224], [0.85, 6.578, 21.231], [-6.071, 12.407, 21.236], [-4.252, 9.498, 21.233], [-2.43, 6.579, 21.228], [-0.607, 3.665, 21.232], [-7.528, 9.496, 21.236], [-5.71, 6.585, 21.232], [0.482, 12.411, 21.228], [2.306, 9.495, 21.232], [-7.383, 7.557, 23.06], [-1.194, 13.396, 23.048], [0.624, 10.478, 23.035], [2.449, 7.554, 23.051], [-4.477, 13.393, 23.058], [-2.648, 10.483, 23.04], [-0.83, 7.556, 23.037], [0.994, 4.634, 23.057], [-5.925, 10.476, 23.056], [-4.107, 7.559, 23.049], [-2.279, 4.637, 23.045], [-0.465, 1.732, 23.054], [-2.941, 14.356, 23.06], [-1.12, 11.436, 23.04], [0.698, 8.51, 23.039], [2.53, 5.598, 23.059], [-4.395, 11.436, 23.054], [-2.572, 8.512, 23.037], [-0.754, 5.594, 23.048], [1.068, 2.691, 23.061], [-5.849, 8.517, 23.057], [-4.04, 5.613, 23.047], [-2.213, 2.693, 23.048], [3.98, 8.514, 23.056], [-4.618, 15.324, 24.889], [-2.797, 12.438, 24.859], [-0.977, 9.497, 24.855], [0.847, 6.557, 24.855], [-6.07, 12.409, 24.889], [-4.229, 9.498, 24.856], [-2.431, 6.569, 24.854], [-0.617, 3.661, 24.88], [-7.526, 9.495, 24.866], [-5.701, 6.589, 24.886], [0.479, 12.422, 24.855], [2.282, 9.495, 24.846]]}, "structure_relaxed_in_r2scan": {"lattice_angstrom": [[4.37, 8.74, 0.0], [-8.74, 8.74, 0.0], [-0.89, 7.184, 43.876]], "species": ["B", "B", "B", "B", "B", "B", "B", "B", "B", "B", "B", "B", "B", "B", "B", "B", "B", "B", "B", "B", "B", "B", "B", "B", "Lu", "Lu", "Lu", "Lu", "Lu", "Lu", "Lu", "Lu", "Lu", "Lu", "Lu", "Sb", "Sb", "Sb", "Sb", "Sb", "Sb", "Al", "Al", "Al", "Al", "Al", "Al", "Sb", "Sb", "Sb", "Sb", "Sb", "Sb", "Al", "Al", "Al", "Al", "Al", "Al", "Sb", "Sb", "Sb", "Sb", "Sb", "Sb", "Al", "Al", "Al", "Al", "Al", "Al", "Sb", "Sb", "Sb", "Sb", "Sb", "Sb", "Al", "Al", "Al", "Al", "Al", "Al", "Sb", "Sb", "Sb", "Sb", "Sb", "Sb", "Al", "Al", "Al", "Al", "Al", "Al", "Sb", "Sb", "Sb", "Sb", "Sb", "Sb", "Al", "Al", "Al", "Al", "Al", "Al", "Sb", "Sb", "Sb", "Sb", "Sb", "Sb", "Al", "Al", "Al", "Al", "Al", "Al", "Sb", "Sb", "Sb", "Sb", "Sb", "Sb", "Al", "Al", "Al", "Al", "Al", "Al", "Sb", "Sb", "Sb", "Sb", "Sb", "Sb", "Sb", "Lu", "Lu", "Lu", "Lu", "Lu", "Lu", "Lu", "Lu", "Lu", "Lu", "Lu", "Lu", "B", "B", "B", "B", "B", "B", "B", "B", "B", "B", "B", "B", "B", "B", "B", "B", "B", "B", "B", "B", "B", "B", "B", "B", "Lu", "Lu", "Lu", "Lu", "Lu", "Lu", "Lu", "Lu", "Lu", "Lu", "Lu", "Lu", "B", "B", "B", "B", "B", "B", "B", "B", "B", "B", "B", "B", "B", "B", "B", "B", "B", "B", "B", "B", "B", "B", "B", "B", "Lu", "Lu", "Lu", "Lu", "Lu", "Lu", "Lu", "Lu", "Lu", "Lu", "Lu", "Lu", "B", "B", "B", "B", "B", "B", "B", "B", "B", "B", "B", "B", "B", "B", "B", "B", "B", "B", "B", "B", "B", "B", "B", "B", "Lu", "Lu", "Lu", "Lu", "Lu", "Lu", "Lu", "Lu", "Lu", "Lu", "Lu", "Lu"], "cartesian_positions_angstrom": [[1.449, 3.3, -17.195], [-7.192, 10.044, -17.189], [2.755, 10.05, -17.181], [-1.721, 3.342, -17.177], [0.05, 0.368, -17.153], [-0.231, 4.267, -17.154], [-3.969, 11.974, -17.096], [-3.891, 10.109, -17.102], [-0.566, 10.126, -17.088], [-0.647, 12.005, -17.103], [-5.736, 12.97, -17.063], [-2.415, 12.952, -17.051], [-3.468, 4.264, -17.065], [-4.24, 15.906, -17.065], [-5.444, 9.117, -17.065], [1.199, 9.124, -17.052], [-0.302, 6.199, -17.06], [-3.588, 6.224, -17.058], [-2.125, 9.154, -17.043], [-5.333, 7.156, -17.05], [-2.502, 14.942, -17.019], [2.94, 6.208, -17.016], [1.257, 7.16, -17.016], [-2.048, 7.179, -17.0], [-5.753, 11.037, -15.442], [1.214, 11.077, -15.454], [-4.127, 13.862, -15.373], [-5.141, 5.155, -15.361], [-0.409, 8.235, -15.347], [-3.781, 8.23, -15.343], [-2.258, 11.053, -15.359], [1.29, 5.123, -15.344], [2.909, 8.215, -15.319], [-7.07, 8.153, -15.316], [-1.877, 5.258, -15.289], [-0.013, 2.247, -13.76], [-0.21, 10.806, -13.039], [-4.254, 10.981, -13.044], [-4.376, 15.543, -12.994], [0.034, 6.502, -13.0], [-4.267, 6.558, -12.958], [-2.081, 2.203, -11.839], [-6.718, 10.945, -11.822], [-6.532, 6.552, -11.531], [2.201, 6.572, -11.47], [-2.111, 6.598, -11.442], [-2.223, 10.919, -11.361], [-6.561, 8.82, -10.112], [-6.56, 13.041, -10.086], [2.191, 8.844, -10.089], [-2.16, 4.3, -10.095], [-2.192, 13.149, -9.949], [-2.182, 8.736, -9.886], [-8.736, 8.768, -8.537], [0.008, 4.348, -8.52], [-4.327, 4.365, -8.497], [-4.411, 13.102, -8.477], [-4.428, 8.765, -8.473], [0.056, 8.778, -8.458], [0.004, 2.184, -6.949], [0.012, 6.547, -6.968], [0.007, 10.948, -6.926], [-4.373, 6.558, -6.956], [-4.375, 10.934, -6.928], [-4.382, 15.318, -6.971], [-6.555, 6.555, -5.408], [-6.555, 10.925, -5.408], [2.185, 6.555, -5.408], [-2.185, 2.185, -5.408], [-2.185, 6.555, -5.408], [-2.185, 10.925, -5.408], [-6.555, 8.74, -3.863], [2.185, 4.37, -3.863], [2.185, 8.74, -3.863], [-2.185, 4.37, -3.863], [-2.185, 8.74, -3.863], [-2.185, 13.11, -3.863], [-4.37, 4.37, -2.318], [-4.37, 8.74, -2.318], [-4.37, 13.11, -2.318], [0.0, 0.0, -2.318], [0.0, 4.37, -2.318], [0.0, 8.74, -2.318], [-4.37, 6.555, -0.772], [-4.37, 10.925, -0.772], [-4.37, 15.295, -0.772], [0.0, 2.185, -0.772], [0.0, 6.555, -0.772], [0.0, 10.925, -0.772], [-2.185, 2.185, 0.772], [-2.185, 6.555, 0.772], [-2.185, 10.925, 0.772], [-6.555, 6.555, 0.772], [-6.555, 10.925, 0.772], [2.185, 6.555, 0.772], [-2.185, 4.37, 2.318], [-2.185, 8.74, 2.318], [-2.185, 13.11, 2.318], [-6.555, 8.74, 2.318], [2.185, 4.37, 2.318], [2.185, 8.74, 2.318], [0.0, 0.0, 3.863], [0.0, 4.37, 3.863], [0.0, 8.74, 3.863], [-4.37, 4.37, 3.863], [-4.37, 8.74, 3.863], [-4.37, 13.11, 3.863], [0.0, 2.185, 5.408], [0.0, 6.555, 5.408], [0.0, 10.925, 5.408], [-4.37, 6.555, 5.408], [-4.37, 10.925, 5.408], [-4.37, 15.295, 5.408], [-6.546, 6.544, 6.956], [-6.553, 10.96, 6.905], [2.18, 6.539, 6.965], [-2.186, 2.07, 6.959], [-2.19, 6.55, 6.933], [-2.186, 10.994, 6.932], [-2.247, 4.305, 8.397], [-2.158, 8.79, 8.416], [-6.471, 8.789, 8.412], [2.13, 4.35, 8.486], [-2.286, 13.131, 8.553], [2.262, 8.651, 8.63], [-0.009, 13.082, 9.982], [-0.124, 4.285, 9.985], [-4.308, 8.884, 9.98], [-0.055, 8.713, 10.035], [-8.524, 8.723, 10.091], [-4.513, 13.298, 10.179], [-4.09, 6.618, 11.48], [-0.716, 6.481, 11.497], [0.047, 10.902, 11.569], [-3.048, 15.439, 11.578], [0.009, 2.154, 11.608], [-4.429, 11.034, 11.594], [2.49, 6.231, 11.695], [2.302, 9.547, 13.905], [-6.103, 12.422, 13.91], [-2.786, 12.376, 13.93], [-7.505, 9.465, 13.962], [-0.978, 9.501, 13.997], [-0.616, 3.723, 14.01], [0.464, 12.445, 14.024], [-4.244, 9.453, 14.032], [-2.425, 6.585, 14.053], [-5.722, 6.578, 14.074], [0.857, 6.592, 14.118], [-4.627, 15.332, 14.159], [-2.209, 2.696, 15.7], [-0.472, 1.738, 15.712], [-5.937, 10.481, 15.701], [1.072, 2.693, 15.706], [-2.66, 10.482, 15.716], [-4.394, 11.439, 15.718], [0.621, 10.479, 15.729], [-1.115, 11.434, 15.728], [-4.472, 13.347, 15.706], [3.965, 8.573, 15.704], [0.712, 8.553, 15.713], [0.995, 4.632, 15.722], [-1.214, 13.386, 15.724], [-2.301, 4.67, 15.734], [-5.845, 8.512, 15.734], [-2.563, 8.505, 15.738], [-2.922, 14.309, 15.763], [2.426, 7.62, 15.77], [-4.031, 5.62, 15.772], [-0.847, 7.578, 15.77], [-4.104, 7.541, 15.772], [-7.373, 7.565, 15.775], [-0.77, 5.628, 15.772], [2.526, 5.576, 15.784], [-4.619, 15.326, 17.621], [-2.799, 12.405, 17.597], [-0.98, 9.508, 17.601], [0.85, 6.586, 17.624], [-6.078, 12.408, 17.601], [-4.252, 9.5, 17.607], [-2.431, 6.587, 17.632], [-0.615, 3.675, 17.601], [-7.527, 9.5, 17.6], [-5.714, 6.583, 17.628], [0.481, 12.409, 17.605], [2.304, 9.51, 17.599], [-7.391, 7.563, 19.437], [-1.199, 13.386, 19.426], [0.622, 10.478, 19.428], [2.443, 7.566, 19.434], [-4.477, 13.385, 19.424], [-2.658, 10.481, 19.426], [-0.832, 7.563, 19.434], [0.987, 4.643, 19.421], [-5.934, 10.478, 19.423], [-4.113, 7.561, 19.438], [-2.294, 4.649, 19.422], [-0.467, 1.738, 19.426], [-2.942, 14.348, 19.436], [-1.118, 11.439, 19.427], [0.705, 8.524, 19.423], [2.526, 5.606, 19.437], [-4.395, 11.438, 19.429], [-2.573, 8.522, 19.426], [-0.752, 5.611, 19.437], [1.067, 2.697, 19.427], [-5.852, 8.522, 19.423], [-4.032, 5.608, 19.439], [-2.209, 2.697, 19.427], [3.982, 8.525, 19.421], [-4.618, 15.328, 21.275], [-2.8, 12.419, 21.264], [-0.977, 9.501, 21.254], [0.849, 6.579, 21.27], [-6.076, 12.41, 21.272], [-4.253, 9.499, 21.261], [-2.432, 6.584, 21.268], [-0.611, 3.669, 21.268], [-7.529, 9.499, 21.265], [-5.713, 6.589, 21.274], [0.481, 12.413, 21.262], [2.303, 9.5, 21.258], [-7.389, 7.568, 23.127], [-1.198, 13.396, 23.105], [0.62, 10.477, 23.085], [2.444, 7.563, 23.107], [-4.484, 13.395, 23.112], [-2.653, 10.483, 23.093], [-0.834, 7.558, 23.092], [0.984, 4.642, 23.113], [-5.927, 10.47, 23.103], [-4.112, 7.562, 23.112], [-2.287, 4.643, 23.105], [-0.472, 1.725, 23.1], [-2.937, 14.355, 23.116], [-1.119, 11.442, 23.093], [0.699, 8.518, 23.091], [2.532, 5.602, 23.114], [-4.394, 11.436, 23.109], [-2.572, 8.52, 23.087], [-0.753, 5.599, 23.107], [1.068, 2.69, 23.124], [-5.848, 8.531, 23.101], [-4.036, 5.612, 23.109], [-2.211, 2.695, 23.108], [3.977, 8.53, 23.104], [-4.62, 15.33, 24.938], [-2.796, 12.434, 24.915], [-0.977, 9.498, 24.905], [0.843, 6.567, 24.915], [-6.072, 12.41, 24.938], [-4.228, 9.499, 24.923], [-2.435, 6.577, 24.925], [-0.614, 3.661, 24.938], [-7.529, 9.498, 24.922], [-5.708, 6.594, 24.943], [0.481, 12.419, 24.925], [2.277, 9.499, 24.916]]}}, {"contact_face": "(10-11)", "contact_strains_percent": [-0.1, -4.4], "area_angstrom2": 57.3, "formula": "Al24B48Lu26Sb24", "electron_barrier_eV": 0.74, "hole_barrier_eV": 0.83, "interface_energy_J_per_m2": 1.45, "rough_electron_barriers_at_the_semiconductors_upper_and_lower_faces_from_the_field_in_its_middle_eV": [0.83, 0.64], "k_mesh": [4, 4, 1], "largest_force_eV_per_angstrom": 0.105, "relaxation_settled": true, "thickest_mixed_layer_angstrom": 0.6, "contact_atoms": 74, "contact_atoms_over_3.6_angstrom_from_the_semiconductors": 51, "structure_from_the_learned_potential": {"lattice_angstrom": [[4.37, 4.37, 0.0], [-8.74, 4.37, 0.0], [-2.861, -1.562, 39.219]], "species": ["B", "B", "B", "B", "Lu", "Lu", "Lu", "Lu", "B", "B", "B", "B", "B", "B", "B", "B", "Lu", "Lu", "Lu", "Lu", "B", "B", "B", "B", "Al", "Lu", "Sb", "Sb", "Sb", "Al", "Al", "Al", "Sb", "Sb", "Sb", "Al", "Al", "Al", "Sb", "Sb", "Sb", "Al", "Al", "Al", "Sb", "Sb", "Sb", "Al", "Al", "Al", "Sb", "Sb", "Sb", "Al", "Al", "Al", "Sb", "Sb", "Sb", "Al", "Al", "Al", "Sb", "Sb", "Sb", "Al", "Al", "Al", "Sb", "Sb", "Sb", "Lu", "Al", "Al", "B", "B", "B", "B", "Lu", "Lu", "Lu", "Lu", "B", "B", "B", "B", "B", "B", "B", "B", "Lu", "Lu", "Lu", "Lu", "B", "B", "B", "B", "B", "B", "B", "B", "Lu", "Lu", "Lu", "Lu", "B", "B", "B", "B", "B", "B", "B", "B", "Lu", "Lu", "Lu", "Lu", "B", "B", "B", "B"], "cartesian_positions_angstrom": [[2.105, 4.664, -15.572], [-2.266, 6.847, -15.57], [-4.456, 4.665, -15.569], [-0.089, 2.481, -15.565], [-6.976, 4.999, -15.249], [-4.79, 7.193, -15.245], [-0.419, 5.02, -15.241], [-2.616, 2.823, -15.232], [-2.963, 5.366, -14.867], [1.368, 3.195, -14.861], [-5.181, 3.199, -14.856], [-0.788, 1.009, -14.845], [-2.14, 4.547, -13.452], [2.202, 2.366, -13.414], [0.032, 0.172, -13.332], [-4.353, 2.37, -13.279], [1.903, 4.877, -12.942], [-4.662, 4.874, -12.943], [-0.334, 2.724, -12.857], [-2.511, 7.036, -12.836], [-5.005, 7.395, -12.82], [-7.274, 5.279, -12.813], [-0.657, 5.239, -12.794], [-2.86, 3.092, -12.756], [-6.238, 6.729, -11.257], [-4.27, 2.168, -10.673], [-2.22, 4.482, -10.422], [-6.491, 4.304, -10.152], [2.118, 4.499, -9.826], [-4.248, 4.402, -8.508], [-8.683, 4.38, -8.529], [-0.198, 4.306, -8.453], [-4.352, 6.572, -6.982], [-0.003, 2.147, -6.943], [-4.382, 2.187, -6.972], [-2.185, 2.185, -5.408], [-2.185, 6.555, -5.408], [2.185, 2.185, -5.408], [-2.185, 4.37, -3.863], [-6.555, 4.37, -3.863], [2.185, 4.37, -3.863], [-8.74, 4.37, -2.318], [0.0, 4.37, -2.318], [-4.37, 4.37, -2.318], [0.0, 2.185, -0.772], [-4.37, 2.185, -0.772], [-4.37, 6.555, -0.772], [-2.185, 6.555, 0.772], [-6.555, 6.555, 0.772], [-2.185, 2.185, 0.772], [-6.555, 4.37, 2.318], [2.185, 4.37, 2.318], [-2.185, 4.37, 2.318], [0.0, 4.37, 3.863], [-4.37, 4.37, 3.863], [0.0, 0.0, 3.863], [-4.37, 2.185, 5.408], [-4.37, 6.555, 5.408], [0.0, 2.185, 5.408], [-6.553, 6.584, 6.932], [-2.191, 2.124, 6.942], [-2.185, 6.585, 6.95], [-2.159, 4.339, 8.415], [-6.64, 4.437, 8.504], [2.308, 4.334, 8.57], [-4.385, 4.523, 9.885], [0.048, 4.206, 9.937], [-8.683, 4.385, 10.282], [-0.354, 6.562, 11.029], [-4.206, 6.443, 11.771], [-0.032, 2.287, 11.891], [-2.016, 4.478, 12.709], [-6.398, 6.604, 13.293], [-4.008, 2.033, 13.438], [-3.322, 3.518, 14.787], [-1.152, 5.68, 14.799], [3.16, 3.526, 14.87], [1.075, 1.283, 14.896], [-1.473, 1.658, 14.935], [-3.758, 6.117, 15.015], [-5.921, 3.893, 15.03], [0.66, 3.868, 15.036], [-1.858, 4.208, 15.393], [-8.434, 4.218, 15.403], [-6.228, 6.387, 15.509], [-4.04, 2.03, 15.58], [-1.026, 3.365, 16.941], [1.164, 5.567, 16.943], [-3.21, 7.738, 16.943], [-5.376, 5.542, 16.96], [-1.394, 5.916, 17.312], [-3.566, 3.749, 17.312], [2.979, 3.747, 17.33], [0.792, 1.555, 17.33], [-1.734, 1.902, 17.652], [0.449, 4.08, 17.655], [-6.104, 4.077, 17.658], [-3.918, 6.27, 17.668], [-3.12, 5.469, 19.178], [1.247, 3.285, 19.176], [-5.304, 3.279, 19.172], [-0.938, 1.101, 19.178], [0.897, 5.823, 19.537], [-3.472, 8.007, 19.536], [-1.288, 3.637, 19.535], [-5.657, 5.82, 19.538], [-3.827, 3.988, 19.907], [0.542, 1.804, 19.91], [-1.641, 6.172, 19.908], [2.726, 3.99, 19.909], [-3.037, 3.197, 21.399], [-7.406, 5.381, 21.395], [-0.852, 5.382, 21.398], [-5.222, 7.567, 21.394], [0.979, 3.554, 21.773], [-3.391, 5.739, 21.771], [-1.207, 1.369, 21.772], [-5.576, 3.552, 21.768], [0.625, 6.087, 22.133], [-3.743, 8.272, 22.128], [-1.554, 3.901, 22.129], [-5.926, 6.086, 22.126]]}, "structure_relaxed_in_r2scan": {"lattice_angstrom": [[4.37, 4.37, 0.0], [-8.74, 4.37, 0.0], [-2.778, -1.506, 39.348]], "species": ["B", "B", "B", "B", "Lu", "Lu", "Lu", "Lu", "B", "B", "B", "B", "B", "B", "B", "B", "Lu", "Lu", "Lu", "Lu", "B", "B", "B", "B", "Al", "Lu", "Sb", "Sb", "Sb", "Al", "Al", "Al", "Sb", "Sb", "Sb", "Al", "Al", "Al", "Sb", "Sb", "Sb", "Al", "Al", "Al", "Sb", "Sb", "Sb", "Al", "Al", "Al", "Sb", "Sb", "Sb", "Al", "Al", "Al", "Sb", "Sb", "Sb", "Al", "Al", "Al", "Sb", "Sb", "Sb", "Al", "Al", "Al", "Sb", "Sb", "Sb", "Lu", "Al", "Al", "B", "B", "B", "B", "Lu", "Lu", "Lu", "Lu", "B", "B", "B", "B", "B", "B", "B", "B", "Lu", "Lu", "Lu", "Lu", "B", "B", "B", "B", "B", "B", "B", "B", "Lu", "Lu", "Lu", "Lu", "B", "B", "B", "B", "B", "B", "B", "B", "Lu", "Lu", "Lu", "Lu", "B", "B", "B", "B"], "cartesian_positions_angstrom": [[2.033, 4.588, -15.632], [-2.344, 6.78, -15.637], [-4.522, 4.595, -15.641], [-0.161, 2.407, -15.624], [-7.037, 4.919, -15.321], [-4.86, 7.119, -15.317], [-0.488, 4.925, -15.326], [-2.68, 2.74, -15.332], [-3.04, 5.308, -14.918], [1.293, 3.115, -14.923], [-5.26, 3.127, -14.914], [-0.856, 0.937, -14.905], [-2.233, 4.495, -13.512], [2.116, 2.314, -13.464], [-0.05, 0.12, -13.434], [-4.43, 2.301, -13.443], [1.802, 4.829, -13.015], [-4.738, 4.809, -13.001], [-0.482, 2.715, -12.792], [-2.588, 7.0, -12.858], [-5.087, 7.329, -12.898], [-7.382, 5.25, -12.894], [-0.734, 5.195, -12.871], [-2.964, 3.012, -12.89], [-6.254, 6.711, -11.263], [-4.197, 2.161, -10.807], [-2.141, 4.499, -10.199], [-6.408, 4.295, -10.169], [2.168, 4.535, -9.882], [-4.182, 4.439, -8.464], [-8.643, 4.388, -8.545], [-0.128, 4.349, -8.409], [-4.363, 6.605, -6.954], [0.017, 2.154, -6.94], [-4.37, 2.216, -6.942], [-2.185, 2.185, -5.408], [-2.185, 6.555, -5.408], [2.185, 2.185, -5.408], [-2.185, 4.37, -3.863], [-6.555, 4.37, -3.863], [2.185, 4.37, -3.863], [-8.74, 4.37, -2.318], [0.0, 4.37, -2.318], [-4.37, 4.37, -2.318], [0.0, 2.185, -0.772], [-4.37, 2.185, -0.772], [-4.37, 6.555, -0.772], [-2.185, 6.555, 0.772], [-6.555, 6.555, 0.772], [-2.185, 2.185, 0.772], [-6.555, 4.37, 2.318], [2.185, 4.37, 2.318], [-2.185, 4.37, 2.318], [0.0, 4.37, 3.863], [-4.37, 4.37, 3.863], [0.0, 0.0, 3.863], [-4.37, 2.185, 5.408], [-4.37, 6.555, 5.408], [0.0, 2.185, 5.408], [-6.554, 6.599, 6.944], [-2.19, 2.131, 6.947], [-2.185, 6.603, 6.958], [-2.175, 4.349, 8.391], [-6.645, 4.457, 8.51], [2.312, 4.352, 8.577], [-4.378, 4.541, 9.886], [0.026, 4.266, 9.913], [-8.687, 4.414, 10.323], [-0.44, 6.591, 11.02], [-4.192, 6.455, 11.774], [0.001, 2.351, 11.882], [-2.027, 4.476, 12.766], [-6.382, 6.611, 13.297], [-3.997, 1.986, 13.408], [-3.309, 3.472, 14.787], [-1.133, 5.649, 14.805], [3.163, 3.488, 14.91], [1.095, 1.248, 14.92], [-1.439, 1.599, 14.895], [-3.737, 6.075, 14.979], [-5.877, 3.826, 15.011], [0.67, 3.831, 15.023], [-1.838, 4.167, 15.428], [-8.407, 4.173, 15.48], [-6.192, 6.332, 15.547], [-4.018, 1.994, 15.58], [-1.032, 3.355, 16.932], [1.162, 5.555, 16.956], [-3.212, 7.716, 16.939], [-5.37, 5.522, 16.962], [-1.394, 5.901, 17.315], [-3.57, 3.733, 17.314], [2.978, 3.736, 17.35], [0.785, 1.548, 17.34], [-1.73, 1.884, 17.66], [0.451, 4.068, 17.662], [-6.093, 4.048, 17.661], [-3.913, 6.247, 17.682], [-3.108, 5.444, 19.196], [1.252, 3.269, 19.2], [-5.304, 3.263, 19.194], [-0.925, 1.084, 19.206], [0.898, 5.803, 19.559], [-3.466, 7.991, 19.55], [-1.286, 3.622, 19.534], [-5.658, 5.806, 19.553], [-3.824, 3.975, 19.935], [0.549, 1.788, 19.936], [-1.637, 6.156, 19.935], [2.735, 3.976, 19.942], [-3.028, 3.172, 21.43], [-7.393, 5.362, 21.427], [-0.839, 5.36, 21.434], [-5.207, 7.545, 21.433], [0.993, 3.528, 21.818], [-3.376, 5.714, 21.827], [-1.19, 1.345, 21.817], [-5.57, 3.534, 21.8], [0.636, 6.065, 22.171], [-3.736, 8.26, 22.179], [-1.553, 3.886, 22.172], [-5.921, 6.076, 22.176]]}}], "notes_on_the_results": {"notes": ["in cells 1 and 2 the two interfaces together are rich in the semiconductor's anions, as the search could choose among a face's endings and add atoms; a real contact with fewer to draw on could have another barrier", "the search could add or remove atoms at the chemical potentials given, as if from a reservoir, and the interface energy includes what that gained; had the two crystals been their only source, with pure elements left over, the same cells would give 2.03 J/m², or less if those elements reacted in turn"]}, "run_times": ["structure search with the learned potential PET-MAD, 5 runs (122 to 258 atoms): 423 to 1,543 s each on 16 vCPUs (AMD EPYC, Intel Xeon).", "r²SCAN relaxation in our DFT code, 2 runs (234 to 258 atoms): 870 to 1,129 s each on 60 vCPUs (AMD EPYC, Intel Xeon).", "r²SCAN single point in our DFT code, 2 runs (234 to 258 atoms): 544 to 905 s each on 60 vCPUs (Intel Xeon).", "r²SCAN relaxation in our DFT code (122 atoms): 306 s on 16 vCPUs (AMD EPYC).", "r²SCAN single point in our DFT code (122 atoms): 238 s on 16 vCPUs (AMD EPYC)."]}